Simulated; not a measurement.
{"formula": "Ca2FeCoB2", "space_group": "P-4m2", "property": "magnetic ordering temperature, exchange couplings and magnons", "method": {"name": "r²SCAN linear response, with a classical Monte Carlo", "program": "The DFT code and UppASD 6.0.2"}, "notes": ["The spins are turned slightly, with all the electrons free to relax, and the energy is mapped on E = −Σ J e·e over pairs of unit vectors, so a positive J favours parallel spins.", "The response is on a k-mesh of 400 points, with 132 empty bands and a smearing of 0.1 eV.", "The model leaves out anisotropy, which can hold a collinear order against a small gain.", "The Curie–Weiss temperature is much rougher than an ordering temperature, and can have the wrong sign where couplings compete.", "A coupling's neighbours are the number of such pairs that an atom of its first site has, on average.", "The remaining notes are on the crystal's structure and ground state.", "r²SCAN puts the magnetic metals Cr, Fe and Co too low in energy beside many of their compounds, so one that has been made can seem unstable, most of all where that element is among its competing phases.", "r²SCAN+rVV10 can give a metal moments that are too large, or that the real one lacks, and can choose the wrong order."], "caution": "Some of these results are doubtful; see the notes after them.", "structure": {"cell": {"a": 3.606, "c": 8.026}, "sites": [["Ca", "2g", 0, 0.5, 0.2889], ["Fe", "1a", 0, 0, 0], ["Co", "1b", 0.5, 0.5, 0], ["B", "2g", 0, 0.5, 0.901]], "relaxed_in": "r²SCAN+rVV10", "starting_structure": "a calculated one, made by putting other elements into a structure from the Materials Project or the Crystallography Open Database and relaxing it with the learned potential PET-OMat"}, "values": {"neel_temperature_K": null, "mean_field_temperature_K": null, "curie_weiss_temperature_K": 197, "model_keeps_the_order": false, "magnon_bandwidth_meV": null, "mean_spins_with_what_they_induce_μB": {"Fe": 1.01}, "chief_couplings": [{"pair": "Fe–Fe", "distance_Å": 3.61, "neighbours": 4, "spins": "parallel", "J_meV": 13.8}, {"pair": "Fe–Fe", "distance_Å": 5.1, "neighbours": 4, "spins": "parallel", "J_meV": 1.1}, {"pair": "Fe–Fe", "distance_Å": 7.21, "neighbours": 4, "spins": "parallel", "J_meV": -3.5}, {"pair": "Fe–Fe", "distance_Å": 8.03, "neighbours": 2, "spins": "opposed", "J_meV": -0.9}, {"pair": "Fe–Fe", "distance_Å": 8.06, "neighbours": 8, "spins": "parallel", "J_meV": 0.5}, {"pair": "Fe–Fe", "distance_Å": 9.51, "neighbours": 8, "spins": "opposed", "J_meV": 0.47}]}, "ground_state": {"method": "r²SCAN+rVV10", "program": "dft", "energy_above_hull_meV_per_atom": 67, "magnetic_order": "antiferromagnetic", "kind_of_order_is_decided_in_this_method": false}, "notes_on_the_results": {"notes": ["In this calculation it is a metal. The moment on Co (0.19 μB) counts as induced, and not as a spin.", "All of one atom's couplings add up to: Fe +46.2 meV. In such a sum each counts as positive where it favours this order. The model fades them out between 7 and 14 Å, and each sum is of the faded ones, though the chief couplings are given whole. In the model, parallel spins lie 2.3 meV per spin below this order, with the structure held.", "Cooled in UppASD, the model ends in another collinear order, 2.3 meV per spin below this order. That gain is 9.2% of the cooled state's energy. In that state the Fe–Fe pairs at 8.03 Å that are opposed in this order have a mean cosine of +1.00, and the Fe–Fe pairs at 9.51 Å that are opposed in this order have a mean cosine of +1.00.", "In a classical Monte Carlo (UppASD) the cooled state orders at 95 K, against 197 K in mean field. Since that state isn't the collinear order that was calculated, neither of its temperatures is given as a value. Moments this small change their size as they turn, which the model leaves out, so the temperatures may be wrong by a factor of two or more.", "The remaining notes are on the crystal's structure and ground state.", "The magnetic order is undecided, since the lowest states are too close to rank with confidence."]}, "run_times": {"this_property": ["r²SCAN single point (12 atoms, 72 k-points, spin-polarised, light settings): 11 s on 4 vCPUs (AMD EPYC).", "r²SCAN single point with exchange couplings (12 atoms, 400 k-points, spin-polarised): 18 min on 16 vCPUs (Intel Xeon).", "UppASD, classical Heisenberg Monte Carlo temperature scan with the model's ground state (2 spins and 118 couplings per cell, supercells of some thousands of spins): 53 s on 16 vCPUs (AMD EPYC).", "Together these used 5.0 vCPU-hours."]}}